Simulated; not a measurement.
{"formula": "Bi4CoFe3O12", "space_group": "P1", "property": "electric field gradients and quadrupole couplings", "method": {"name": "r²SCAN+U (U = 2.3 eV on Co and 2.5 eV on Fe)", "program": "dft", "known_error": "In our tests on 74 crystals, none a known magnet or with a U, 83 quadrupole couplings lay typically 10% from the measured ones, but small ones can be far off, and in four salts with nearly degenerate d orbitals Fe's Mössbauer splittings were mostly 1.6 to 3 times too large."}, "notes": ["The gradients are for atoms at rest. Vzz is the tensor's principal value of largest size. A coupling is the size of eQVzz/h, for the isotope's tabulated quadrupole moment Q (Stone, IAEA, INDC(NDS)-0833, 2021, and for Bi arXiv:2503.19488). A site's number counts its element's sites in the structure's order. The gradients are calculated with harder PAW data than usual, which can change the gradients at elements other than Bi by about a tenth.", "Spin–orbit coupling is left out, which can move the gradients at and beside Bi. In our tests it moved some heavy elements' by next to nothing, and Bi's in Bi₂Se₃ by over half.", "The gradients are those of the magnetic state, whose order, uneven filling of the orbitals or slight distortion can give a site a gradient or an asymmetry that the structure's symmetry forbids. Where it makes a site's atoms differ, the largest is given. An NQR line leaves out the hyperfine field of that order, which would split it.", "The remaining notes are on the crystal's structure and ground state.", "In our tests on oxides, the gap in r²SCAN with a U missed measured ones by 0.5 eV on average, and was about as often too wide as too narrow.", "With spin–orbit coupling a gap in r²SCAN+U is usually too narrow, so it needn't be nearer the real one than the gap without.", "r²SCAN+U can choose the wrong magnetic order, or give one to a crystal that really has none."], "caution": "Some of these results are doubtful; see the notes after them.", "structure": {"cell": {"a": 5.992, "b": 5.309, "c": 9.816, "alpha": 75.17, "beta": 86.23, "gamma": 63.46}, "sites": [["Bi", "1a", 0, 0, 0], ["Bi", "1a", 0.2527, 0.2583, 0.2528], ["Bi", "1a", 0.523, 0.4577, 0.5037], ["Bi", "1a", 0.7637, 0.7062, 0.7566], ["Co", "1a", 0.6628, 0.6189, 0.0914], ["Fe", "1a", 0.173, 0.1101, 0.5898], ["Fe", "1a", 0.4185, 0.3517, 0.8379], ["Fe", "1a", 0.9223, 0.8813, 0.3381], ["O", "1a", 0.1457, 0.469, 0.431], ["O", "1a", 0.1499, 0.9776, 0.4249], ["O", "1a", 0.1139, 0.4327, -0.0834], ["O", "1a", 0.3763, 0.7163, 0.1721], ["O", "1a", 0.406, 0.2023, 0.6751], ["O", "1a", 0.3896, 0.701, 0.6855], ["O", "1a", 0.6206, 1.0342, 0.4208], ["O", "1a", 0.6481, 0.4431, 0.9323], ["O", "1a", 0.652, 0.9401, 0.9292], ["O", "1a", 0.8979, 0.7117, 0.1812], ["O", "1a", 0.9067, 0.2086, 0.175], ["O", "1a", 0.8663, 0.2407, 0.6706]], "relaxed_in": "r²SCAN+U (U = 2.3 eV on Co and 2.5 eV on Fe)", "starting_structure": "a calculated one from the Materials Project"}, "values": {"sites": {"Bi1": {"Vzz_1e21_V_per_m2": -39.8, "asymmetry": 0.21, "Vzz_axis": "at 23° to its shortest bond (to O)", "isotope": "209Bi", "quadrupole_coupling_size_MHz": 406, "highest_NQR_line_MHz": 67.4}, "Bi2": {"Vzz_1e21_V_per_m2": -39.8, "asymmetry": 0.09, "Vzz_axis": "at 40° to its shortest bond (to O)", "isotope": "209Bi", "quadrupole_coupling_size_MHz": 406, "highest_NQR_line_MHz": 67.6}, "Bi3": {"Vzz_1e21_V_per_m2": -39.7, "asymmetry": 0.38, "Vzz_axis": "towards a neighbouring O", "isotope": "209Bi", "quadrupole_coupling_size_MHz": 405, "highest_NQR_line_MHz": 66.6}, "Bi4": {"Vzz_1e21_V_per_m2": -37.6, "asymmetry": 0.19, "Vzz_axis": "at 26° to its shortest bond (to O)", "isotope": "209Bi", "quadrupole_coupling_size_MHz": 384, "highest_NQR_line_MHz": 63.8}, "Co": {"Vzz_1e21_V_per_m2": 15.5, "asymmetry": 0.09, "isotope": "59Co", "quadrupole_coupling_size_MHz": 158, "highest_NQR_line_MHz": 33.7}, "Fe1": {"Vzz_1e21_V_per_m2": 3.02, "asymmetry": 0.93}, "Fe2": {"Vzz_1e21_V_per_m2": -3.14, "asymmetry": 0.16}, "Fe3": {"Vzz_1e21_V_per_m2": -3.23, "asymmetry": 0.4}, "O1": {"Vzz_1e21_V_per_m2": -2.01, "asymmetry": 0.56, "isotope": "17O", "quadrupole_coupling_size_MHz": 1.24, "highest_NQR_line_MHz": 0.353}, "O2": {"Vzz_1e21_V_per_m2": -3.67, "asymmetry": 0.25, "isotope": "17O", "quadrupole_coupling_size_MHz": 2.27, "highest_NQR_line_MHz": 0.673}, "O3": {"Vzz_1e21_V_per_m2": -2.04, "asymmetry": 0.93, "isotope": "17O", "quadrupole_coupling_size_MHz": 1.26, "highest_NQR_line_MHz": 0.338}, "O4": {"Vzz_1e21_V_per_m2": 1.21, "asymmetry": 0.61, "isotope": "17O", "quadrupole_coupling_size_MHz": 0.747, "highest_NQR_line_MHz": 0.211}, "O5": {"Vzz_1e21_V_per_m2": -3.72, "asymmetry": 0.56, "isotope": "17O", "quadrupole_coupling_size_MHz": 2.3, "highest_NQR_line_MHz": 0.655}, "O6": {"Vzz_1e21_V_per_m2": 1.61, "asymmetry": 0.58, "isotope": "17O", "quadrupole_coupling_size_MHz": 0.996, "highest_NQR_line_MHz": 0.282}, "O7": {"Vzz_1e21_V_per_m2": -2.41, "asymmetry": 0.53, "isotope": "17O", "quadrupole_coupling_size_MHz": 1.49, "highest_NQR_line_MHz": 0.426}, "O8": {"Vzz_1e21_V_per_m2": -1.47, "asymmetry": 0.89, "isotope": "17O", "quadrupole_coupling_size_MHz": 0.913, "highest_NQR_line_MHz": 0.246}, "O9": {"Vzz_1e21_V_per_m2": -2.11, "asymmetry": 0.15, "isotope": "17O", "quadrupole_coupling_size_MHz": 1.31, "highest_NQR_line_MHz": 0.39}, "O10": {"Vzz_1e21_V_per_m2": -1.3, "asymmetry": 0.69, "isotope": "17O", "quadrupole_coupling_size_MHz": 0.803, "highest_NQR_line_MHz": 0.224}, "O11": {"Vzz_1e21_V_per_m2": -2.66, "asymmetry": 0.54, "isotope": "17O", "quadrupole_coupling_size_MHz": 1.65, "highest_NQR_line_MHz": 0.471}, "O12": {"Vzz_1e21_V_per_m2": -2.13, "asymmetry": 0.78, "isotope": "17O", "quadrupole_coupling_size_MHz": 1.32, "highest_NQR_line_MHz": 0.361}}}, "ground_state": {"method": "r²SCAN+U", "program": "dft", "energy_above_hull_meV_per_atom": 18, "magnetic_order": "antiferromagnetic", "kind_of_order_is_decided_in_this_method": false}, "notes_on_the_results": {"notes": ["By Löwdin's projections, Bi1's p orbital along the axis of Vzz holds 0.64 electrons, and the two across it 0.53 each on average; Bi2's p orbital along the axis of Vzz holds 0.64 electrons, and the two across it 0.53 each on average; Bi3's p orbital along the axis of Vzz holds 0.63 electrons, and the two across it 0.53 each on average. These counts move charge from anions to cations, so they compare only between sites with like neighbours, and to about 0.03 electron. In our tests an imbalance of under 0.2 electron followed the gradient poorly.", "Where the asymmetry is near 1, Vzz's sign and axis say little.", "The remaining notes are on the crystal's structure and ground state.", "The crystal's relaxation moved far from the starting structure.", "The electrons with a U may settle in several states, and this is the lowest that a search found in this cell.", "The ground state's band edges weren't searched for again with spin–orbit coupling, so its gap with that may be too wide."]}, "run_times": {"this_property": ["r²SCAN+U single point with electric field gradients (40 atoms, 84 k-points, spin-polarised, 800 eV cutoff): 29 min on 16 vCPUs (AMD EPYC).", "r²SCAN+U single point (40 atoms, 84 k-points, spin-polarised): 4.4 min on 16 vCPUs (AMD EPYC).", "Together these used 9.0 vCPU-hours."]}}